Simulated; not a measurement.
{"formula": "V2CP", "space_group": "P6_3/mmc", "property": "relaxed structure and formation energy", "method": {"name": "r²SCAN", "program": "dft", "known_error": "On compounds other than oxides and halides in our tests, it missed measured formation enthalpies by 0.06 eV per atom and volumes by 1.6% on average. Its competing phases and elements may have used any of our builds. Put on one zero, their energies agreed within 0.13 meV per atom in nine of ten, but about one magnetic run in fifty ended in another state."}, "notes": ["A learned potential took the relaxation's first steps, and DFT finished it. No distortion of lower symmetry was looked for, except any that an order of spins or orbitals brings, so the crystal may be unstable against one.", "The hull is built from a list of measured and predicted phases of these elements, in the same method. Most of those were relaxed by a learned potential and then loosely by DFT, which in a few left the potential's cell as it was.", "In our tests the cohesive energies of 22 transition metals missed by 0.4 eV per atom on average, and a compound carries its elements' errors in proportion.", "The states at the Fermi level are averaged over about 0.1 eV.", "The formation energy is relative to bcc V, graphite and black P (measured enthalpies usually start from red P or else from white P, which lies higher).", "Our list of phases has no other structure of this formula, so none was compared."], "structure": {"cell": {"a": 3.067, "c": 10.817}, "sites": [["V", "4f", "1/3", "2/3", 0.5984], ["C", "2a", 0, 0, 0], ["P", "2c", "1/3", "2/3", 0.25]], "relaxed_in": "r²SCAN", "before_relaxation": {"source": "a calculated one from the Materials Project", "space_group": "P6_3/mmc", "cell": {"a": 3.07, "c": 10.828}, "sites": [["V", "4f", "1/3", "2/3", 0.5987], ["C", "2a", 0, 0, 0], ["P", "2c", "1/3", "2/3", 0.25]]}}, "values": {"formation_energy_eV_per_atom": -0.783, "energy_above_hull_meV_per_atom": 0, "cohesive_energy_eV_per_atom": 5.87, "band_gap_eV": 0.0, "states_at_fermi_level_per_eV_per_atom": 0.41, "unenhanced_sommerfeld_coefficient_mJ_per_K2_per_mol_of_atoms": 0.98, "density_g_per_cm3": 5.46, "volume_Å3_per_atom": 11.02, "magnetic_order": "none", "dimensions_of_bonding": 3, "is_polar": false, "nearest_neighbours_Å": {"V–C": 2.07, "V–P": 2.41}, "neighbours": {"V": "3 C at 2.07 Å, 3 P at 2.41 Å and 10 V (3 at 2.77, 6 at 3.07 and 1 at 3.28 Å) [VC₃P₃ octahedron, angles 79 to 96°]", "C": "6 V at 2.07 Å", "P": "6 V at 2.41 Å"}, "lowest_mixture_of_other_formulas": [{"formula": "VP", "space_group": "P6_3/mmc", "share_of_atoms": 0.5, "formation_energy_eV_per_atom": -0.918, "structure_is_from": "the Materials Project"}, {"formula": "V6C5", "space_group": "P3_112", "share_of_atoms": 0.458, "formation_energy_eV_per_atom": -0.662, "structure_is_from": "the Materials Project"}, {"formula": "C", "share_of_atoms": 0.042}], "energy_above_that_mixture_meV_per_atom": -21}, "measured": ["Measured: density 5.38 g/cm³ (theoretical density from lattice parameters).", "Measured: density 5.38 g/cm³."], "notes_on_the_results": {"notes": ["Through its 3 C and 3 P, V shares a face with 1 V, edges with 9 V, and corners with 9 V (V–C/P–V 137 to 180°).", "The relaxed crystal is itself among the listed phases, one from the Materials Project, and the Materials Project or the COD lists a sample in its space group.", "No lower state came from starting with parallel or opposed spins."]}, "run_times": {"relaxation_and_ground_state": ["r²SCAN single point, 7 runs: from 5 s (8 atoms, 576 k-points, spin-polarised, light settings) to 23 s (16 atoms, 288 k-points, spin-polarised, light settings) on 4 vCPUs, summing to 68 s.", "r²SCAN single point, 2 runs (8 atoms, 576 k-points, spin-polarised, light settings): 3 s each on one H100 GPU.", "r²SCAN single point (16 atoms, 288 k-points, spin-polarised, light settings): 8 s on 16 vCPUs (AMD EPYC).", "r²SCAN relaxation (8 atoms, 576 k-points, 6 steps): 8 s on 4 vCPUs (Intel Xeon 6975P-C).", "r²SCAN single point with band energies (8 atoms, 676 k-points, bands at 204 k-points): 8 s on 4 vCPUs (AMD EPYC 9R45).", "Together these used 7.7 vCPU-minutes and 6 s of an H100."]}}